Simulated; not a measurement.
{"formula": "BaSrMg2F8", "space_group": "I-4", "property": "Bader charges", "method": {"name": "r²SCAN, with Bader's analysis of the density", "program": "our DFT code", "known_error": "In our tests on over 100 crystals, our DFT code's and VASP's mean charges of an element differed by 0.01 e in the median, and by about 0.3 e at most, in perchlorates, where our DFT code's match a calculation with all the electrons."}, "notes": ["A Bader charge is not an oxidation state: in a salt it's usually smaller, and in an alloy it also counts how the atoms share the space.", "Our own script averages the atoms' charges, and gives any maximum of the density on a bond between two like atoms of a non-metal or metalloid to those atoms.", "The remaining notes are on the crystal's structure and ground state.", "The gap of a halide in r²SCAN is typically 25 to 35% too narrow, by our tests."], "structure": {"cell": {"a": 5.538, "c": 11.938}, "sites": [["Ba", "2a", 0, 0, 0], ["Sr", "2c", 0, 0.5, 0.25], ["Mg", "2b", 0, 0, 0.5], ["Mg", "2d", 0, 0.5, 0.75], ["F", "8g", 0.1442, 0.2478, 0.4137], ["F", "8g", 0.1668, 0.744, 0.8289]], "relaxed_in": "r²SCAN", "starting_structure": "a calculated one from the Alexandria database"}, "values": {"mean_charges_e": {"Ba": 1.73, "Sr": 1.74, "Mg": 1.79, "F": -0.88}, "mean_basin_volumes_Å3": {"Ba": 22.9, "Sr": 16.4, "Mg": 5.1, "F": 16.7}}, "ground_state": {"method": "r²SCAN", "program": "our DFT code", "energy_above_hull_meV_per_atom": 88, "magnetic_order": "none"}, "run_times": {"this_property": ["Our DFT code, r²SCAN single point with Bader charges (12 atoms, 200 k-points): 16 s on 4 vCPUs (AMD EPYC)."]}}